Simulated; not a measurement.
{"formula": "Zr2NbGe2", "space_group": "P4/mbm", "property": "plasma frequency and Fermi velocity", "method": {"name": "r²SCAN", "program": "The DFT code and BoltzTraP2 26.3.1", "known_error": "In our tests on 28 metals, its plasma frequencies missed the measured ones by 13% in the median and were mostly too high, most of all in the magnets Fe and FeSn, at 1.7 and 2.6 times the measured."}, "notes": ["BoltzTraP2 interpolated the bands from 288 irreducible k-points. The sums over the Fermi surface are at 300 K, without spin–orbit coupling. The plasma frequency is Drude's, unscreened. All electrons are taken to have one mean free path λ, which isn't calculated. Correlations that make electrons heavier are left out."], "structure": {"cell": {"a": 6.988, "c": 3.788}, "sites": [["Zr", "4g", 0.1738, 0.6738, 0], ["Nb", "2b", 0, 0, 0.5], ["Ge", "4h", 0.3706, 0.8706, 0.5]], "relaxed_in": "r²SCAN", "starting_structure": "a calculated one from the Alexandria database"}, "values": {"plasma_frequency_eV": 3.46, "rms_fermi_velocity_1e5_m_per_s": 4.79, "resistivity_times_mean_free_path_1e-16_ohm_m2": 20.3, "lowest_plasma_frequency_eV": 3.21, "highest_plasma_frequency_eV": 3.57, "resistivity_times_mean_free_path_along_best_axis_1e-16_ohm_m2": 19.3, "resistivity_times_mean_free_path_along_worst_axis_1e-16_ohm_m2": 22.7}, "ground_state": {"method": "r²SCAN", "program": "dft", "energy_above_hull_meV_per_atom": 17, "magnetic_order": "none"}, "notes_on_the_results": {"notes": ["The plasma frequency is 3.57 eV in the ab plane and 3.21 along c, with a root mean square of 3.46. On their own k-mesh, these sums have 0.37 states per eV and atom at the Fermi level.", "The resistivity times λ is 19.3 × 10⁻¹⁶ Ω m² in the ab plane and 22.7 along c, with a harmonic mean of 20.3."]}, "run_times": {"this_property": ["r²SCAN single point with band energies (10 atoms, 224 k-points, bands at 54 k-points): 16 s on 4 vCPUs (AMD EPYC).", "r²SCAN single point with band energies, 4 runs (10 atoms, 224 k-points): from 10 s to 12 s (both of those: bands at 320 k-points) on 16 vCPUs (AMD EPYC), summing to 44 s.", "BoltzTraP2, band interpolation and Boltzmann transport, 3 runs (10 atoms, 7 bands): from 3 s (54 irreducible k-points) to 4 s (288 irreducible k-points) on 4 vCPUs (AMD EPYC), summing to 11 s.", "Together these used 14 vCPU-minutes."]}}